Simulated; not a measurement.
{"molecule": "Ru(dmpd)2", "what": "The cross section and rate for the ionisation of bis(2,4-dimethylpentadienyl)ruthenium by electrons, with its polarisability, in the gas", "formula": "C14H22Ru", "ligands": {"dmpd": "2,4-dimethylpentadienyl"}, "about": "Each species is calculated as one molecule in vacuum, in its lowest form found. Molecules are chosen to fill series, and some have never been made.", "series": ["The ions of Ru(dmpd)X, in the gas", "The ions of RuX2, in the gas", "The ions of RuCp₂₋ₙ(dmpd)ₙ, in the gas", "The ions of Ru(MeCp)₂₋ₙ(dmpd)ₙ, in the gas", "The ions of Ru(EtCp)₂₋ₙ(dmpd)ₙ, in the gas"], "method": {"structure": "The lowest form found of the neutral, a singlet, from starts that the learned potential OrbMol-v2 proposed. It was relaxed in ωB97X-D3(BJ), in PySCF.", "cross_section": "The binary-encounter-Bethe (BEB) model of Kim and Rudd (Phys. Rev. A 50, 3954), a formula with no fitted constant, on the binding and kinetic energies of Hartree–Fock orbitals from PySCF 2.15.1. Those are in def2-TZVP. The level with the largest share (69%) of the orbital that ωB97X-D3(BJ)'s ion lacks is moved to ωB97M-V's vertical ionisation energy, as is any that lies above that, and the others keep Hartree–Fock's energies, which are often too deep. The rates depend strongly on those levels, so they're rougher than the peak. It's the total over all the ions that a collision gives, but leaves out excitation followed by autoionisation. Orbitals of like energies are listed together. Atoms beyond Ne have that basis uncontracted, and SBKJC core potentials, after Huo and Kim (Chem. Phys. Lett. 319, 576). Ionisation from those cores is left out.", "on_G₀W₀'s_levels": "The same sum, on ωB97X-D3(BJ)'s orbitals in that basis, with their binding energies from PySCF's G₀W₀ (density-fitted, by analytic continuation), and with no level moved. Each estimates a band of the photoelectron spectrum, without spin–orbit coupling, though beyond about 20 eV a real band often breaks up into satellites. Levels that DFT puts deeper than 40 eV only keep DFT's energies, and are marked so. A level's make-up is Löwdin's, in the free atoms' orbitals.", "dipole_and_polarisability": "ωB97M-V without its VV10 term, in PySCF, with all electrons in x2c-TZVPPall and diffuse functions. The polarisability is the electronic part alone, from the dipole in small static fields."}, "checks_against_measurements": ["On 1 measured peak cross section of a transition metal's compound, BEB on Hartree–Fock's levels is off by 0.30 Å² (2.0%), but that is too few to judge. BEB on G₀W₀'s levels is off by 9.7%.", "The rates, and the cross sections away from the peak, aren't checked.", "On 23 measured first photoelectron bands of transition metals' compounds (mostly closed shells), G₀W₀ is off by a mean of 0.25 eV (2.6%) and at most 0.7 eV, which passes the limit of 5% that was set beforehand. Their deeper levels aren't checked.", "On 16 measured polarisabilities (of hydrides, halides, three metallocenes and OsO4), ωB97M-V is off by a mean of 0.31 Å³ (3.6%), which passes the limit of 6% that was set beforehand, as do its trends. It had no case like this one, so this counts as unchecked."], "vertical_ionisation_energy_eV": {"ωB97M-V": 7.07, "PBE0-D3(BJ)": 6.92, "r²SCAN-D4": 6.87, "B2GP-PLYP-D3(BJ)": 7.16}, "Hartree–Fock_orbitals_[binding_eV,kinetic_eV,electrons]": [[8.1, 31.5, 2], [8.6, 35.7, 2], [9.5, 55.4, 4], [10.0, 41.0, 2], [10.3, 64.7, 2, "moved to the ionisation energy"], [10.4, 39.7, 2], [11.5, 32.3, 2], [12.6, 28.4, 2], [13.1, 34.4, 4], [14.0, 33.6, 8], [14.5, 29.6, 4], [15.2, 28.7, 4], [15.2, 32.3, 4], [15.8, 27.1, 6], [16.4, 25.3, 2], [16.7, 30.1, 4], [17.4, 27.9, 2], [17.9, 29.1, 2], [19.0, 31.9, 4], [21.1, 37.3, 4], [25.1, 37.5, 8], [25.7, 35.9, 4], [28.8, 38.4, 4], [30.7, 38.9, 4], [59.4, 59.6, 6], [86.8, 37.2, 2], [305.6, 435.9, 28]], "BEB_cross_section_Å²": {"8 eV": 0.165, "10 eV": 1.34, "12 eV": 3.32, "15 eV": 6.91, "20 eV": 15.2, "30 eV": 27.5, "50 eV": 37.8, "70 eV": 39.9, "100 eV": 38.9, "200 eV": 30.9, "500 eV": 18.1, "1000 eV": 11.0}, "its_peak": {"eV": 74, "Å²": 40.0}, "BEB_rate_coefficient_for_Maxwellian_electrons_m³_per_s": {"kT = 2 eV": {"value": 1.8e-15, "with_the_methods'_highest_and_lowest_ionisation_energies": [1.8e-15, 1.9e-15]}, "kT = 3 eV": {"value": 1.1e-14, "with_the_methods'_highest_and_lowest_ionisation_energies": [1.1e-14, 1.1e-14]}, "kT = 5 eV": {"value": 6e-14, "with_the_methods'_highest_and_lowest_ionisation_energies": [6e-14, 6.1e-14]}, "kT = 10 eV": {"value": 2.9e-13, "with_the_methods'_highest_and_lowest_ionisation_energies": [2.9e-13, 2.9e-13]}}, "on_G₀W₀'s_levels": {"G₀W₀_levels_[binding_eV,kinetic_eV,electrons,make-up]": [[7.4, 43.4, 2, "64% C 2p, 28% Ru 4d"], [7.6, 46.9, 2, "48% C 2p, 44% Ru 4d"], [7.6, 56.0, 2, "68% Ru 4d, 26% C 2p"], [8.2, 44.6, 2, "55% C 2p, 35% Ru 4d"], [8.2, 52.7, 2, "61% Ru 4d, 31% C 2p"], [9.3, 41.8, 2, "67% C 2p, 24% Ru 4d"], [9.8, 42.0, 2, "66% C 2p, 23% Ru 4d"], [10.7, 33.8, 2, "78% C 2p"], [11.6, 30.4, 2, "75% C 2p"], [11.9, 35.0, 4, "70% C 2p, 24% H 1s"], [12.7, 35.1, 6, "67% C 2p, 26% H 1s"], [13.1, 31.1, 4, "62% C 2p, 34% H 1s"], [13.4, 29.8, 2, "60% C 2p, 35% H 1s"], [13.8, 32.7, 4, "70% C 2p, 24% H 1s"], [14.0, 30.0, 4, "64% C 2p, 31% H 1s"], [14.4, 29.1, 4, "66% C 2p, 24% H 1s"], [14.6, 26.2, 2, "66% C 2p, 29% H 1s"], [14.9, 26.2, 2, "73% C 2p"], [15.1, 30.4, 4, "68% C 2p, 24% H 1s"], [15.9, 28.5, 4, "66% C 2p, 22% H 1s"], [16.9, 32.2, 4, "46% C 2p, 31% H 1s"], [18.5, 37.9, 4, "48% C 2p, 27% C 2s"], [21.6, 38.4, 8, "46% C 2s, 26% C 2p"], [22.4, 36.6, 4, "45% C 2s, 27% H 1s"], [24.5, 39.2, 4, "62% C 2s, 21% C 2p"], [25.9, 39.6, 4, "70% C 2s"], [52.4, 60.0, 6, "98% Ru 4p", "DFT's"], [75.9, 37.4, 2, "93% Ru 4s", "DFT's"], [279.7, 435.5, 28, "99% C 1s", "DFT's"]], "BEB_cross_section_Å²": {"8 eV": 0.264, "10 eV": 2.15, "12 eV": 4.58, "15 eV": 9.7, "20 eV": 19.9, "30 eV": 33.9, "50 eV": 44.7, "70 eV": 46.6, "100 eV": 44.9, "200 eV": 35.1, "500 eV": 20.4, "1000 eV": 12.3}, "its_peak": {"eV": 70, "Å²": 46.6}, "BEB_rate_coefficient_for_Maxwellian_electrons_m³_per_s": {"kT = 2 eV": 2.6e-15, "kT = 3 eV": 1.5e-14, "kT = 5 eV": 7.9e-14, "kT = 10 eV": 3.6e-13}, "agreement": "Its first level, at 7.39 eV, is 4% above ωB97M-V's vertical ionisation energy. Its peak is 17% above that on Hartree–Fock's levels, and its rate at kT = 3 eV is 38% above theirs."}, "in_ωB97M-V": {"dipole_moment_D": 1.96, "mean_polarisability_Å³": 28.8}, "atoms_in_ωB97X-D3(BJ)_Å": "Ru 0.000 0.000 0.000; C -0.187 1.804 -1.199; C 0.256 2.132 0.117; C 1.582 2.821 0.350; C -0.508 1.728 1.261; C -1.593 0.802 1.254; C -2.040 0.257 2.593; C -2.140 0.250 0.048; H 0.536 1.996 -1.998; H -1.219 1.980 -1.500; H 2.290 2.573 -0.453; H 1.446 3.916 0.343; H 2.032 2.537 1.313; H -0.086 1.969 2.243; H -2.425 -0.766 2.490; H -2.861 0.883 2.980; H -1.231 0.257 3.340; H -2.470 0.885 -0.771; H -2.782 -0.624 0.201; C 0.260 -1.395 -1.622; C 1.540 -0.835 -1.298; C 2.318 -0.089 -2.360; C 2.052 -0.788 0.033; C 1.338 -1.161 1.219; C 1.886 -0.708 2.554; C 0.097 -1.859 1.124; H -0.108 -1.135 -2.620; H -0.019 -2.400 -1.312; H 1.646 0.293 -3.141; H 3.025 -0.783 -2.843; H 2.895 0.753 -1.948; H 2.973 -0.212 0.175; H 1.065 -0.528 3.264; H 2.480 0.213 2.466; H 2.529 -1.493 2.986; H -0.006 -2.727 0.474; H -0.461 -1.951 2.062", "run_times": ["ωB97X-D3(BJ) relaxations of a neutral species, with its vibrations, and its single points in four functionals and with spin–orbit coupling, and its ions at that structure, its Hartree–Fock orbitals and its dipole in small fields, in PySCF (37 atoms): 2,121 s on 32 vCPUs (AMD EPYC).", "ωB97X-D3(BJ) single points of a neutral and its cation, with the neutral's Hartree–Fock orbitals and G0W0 levels, in PySCF (37 atoms): 1,522 s on 32 vCPUs (Intel Xeon)."]}